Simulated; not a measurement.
{"material": "amorphous As₃₅Sb₃₁Se₃₄", "nominal_atomic_percent": {"As": 35.0, "Sb": 31.0, "Se": 34.0}, "how_its_cells_were_made": "A learned potential (a NEP) cooled 6 melts of about 100 atoms (starting temperature 1200 K) at 0.7 K/ps, under 0.3 GPa, and another, PET-MAD, annealed them. VASP, in r²SCAN+rVV10 without spin, then relaxed each glass's atoms and volume at 0 K. The melts were cooled under a load, which was chosen to bring six trial glasses near their measured densities. So fast a quench leaves more disorder than a real glass has, and the composition may really crystallise or unmix.", "cell": "Number 2 of 6. One cell's values scatter about the glass's.", "atoms_in_the_cell": {"As": 35, "Sb": 31, "Se": 34}, "structure": {"method": "A learned potential's quench, last relaxed in r²SCAN+rVV10 by our DFT code.", "cubic_cell_side_angstrom": 14.23, "positions_angstrom": {"As": [[3.46, 3.4, 10.63], [11.71, 10.55, 11.33], [4.04, 11.36, 12.64], [3.05, 13.09, 14.12], [8.87, 1.51, 9.37], [0.08, 1.41, 7.79], [6.41, 8.81, 7.91], [10.14, 9.52, 12.88], [8.79, 5.31, 2.4], [10.5, 13.97, 2.87], [8.73, 6.91, 0.49], [0.93, 6.6, 6.7], [8.5, 0.49, 6.38], [3.95, 9.96, 2.99], [6.48, 4.64, 1.58], [12.63, 0.77, 3.5], [4.77, 9.59, 9.62], [0.46, 3.67, 8.71], [1.33, 9.51, 0.13], [2.42, 0.75, 8.28], [6.41, 1.41, 9.34], [2.88, 8.53, 8.34], [6.31, 1.55, 6.84], [6.87, 6.82, 9.36], [2.96, 6.39, 9.58], [6.44, 13.12, 9.56], [8.68, 8.01, 11.43], [4.91, 7.39, 10.79], [11.7, 6.46, 4.36], [5.5, 5.14, 8.16], [2.33, 11.33, 1.54], [13.84, 14.2, 1.48], [13.27, 10.48, 0.6], [2.87, 3.18, 8.19], [9.61, 5.94, 12.55]], "Sb": [[7.96, 12.19, 5.77], [0.42, 8.94, 5.58], [14.18, 11.88, 2.73], [10.71, 12.13, 4.8], [4.69, 6.07, 3.06], [2.59, 5.97, 1.04], [12.78, 5.37, 6.68], [6.76, 0.79, 0.74], [8.85, 1.55, 3.95], [0.87, 3.6, 11.42], [13.52, 11.96, 6.86], [10.1, 12.39, 10.01], [4.6, 7.24, 6.63], [12.33, 1.92, 13.68], [13.64, 7.86, 11.27], [5.77, 6.21, 13.34], [7.39, 4.0, 6.6], [3.87, 12.98, 10.42], [1.43, 5.36, 4.35], [10.49, 8.42, 9.3], [13.11, 0.25, 9.86], [3.51, 14.17, 5.92], [12.19, 3.36, 2.91], [9.09, 2.17, 11.96], [7.23, 10.11, 2.85], [9.93, 8.19, 5.32], [11.26, 8.13, 0.71], [1.96, 1.18, 2.01], [13.17, 12.29, 12.83], [3.56, 1.12, 12.11], [8.89, 11.49, 0.07]], "Se": [[4.29, 7.96, 0.37], [1.84, 10.47, 12.14], [14.1, 3.51, 5.27], [2.2, 8.43, 3.21], [11.49, 3.11, 11.5], [12.62, 9.51, 7.23], [7.79, 4.49, 11.86], [9.38, 6.85, 7.47], [3.9, 4.41, 13.61], [3.76, 4.24, 4.74], [4.92, 13.31, 1.43], [0.05, 12.19, 9.35], [5.6, 2.54, 2.3], [1.42, 0.42, 4.52], [2.89, 11.7, 6.6], [10.38, 2.86, 0.92], [4.53, 10.68, 5.26], [6.08, 1.59, 12.64], [1.61, 6.45, 11.61], [13.05, 6.75, 13.56], [11.07, 13.79, 13.29], [6.7, 10.13, 0.31], [13.26, 8.05, 3.53], [12.23, 6.31, 9.83], [0.89, 3.45, 1.54], [7.94, 7.03, 3.96], [11.44, 13.5, 6.96], [9.83, 10.33, 2.31], [10.6, 3.13, 5.02], [7.16, 12.72, 3.31], [8.92, 10.7, 8.52], [0.6, 0.81, 11.72], [7.92, 12.92, 11.51], [9.18, 3.72, 8.49]]}}, "density": {"method": "The volume that VASP's r²SCAN+rVV10 gave after the learned potential's quench.", "known_error": "It was about 4% under the measured density in 32 chalcogenide glasses and films.", "g_per_cm3": 5.23}, "thermal_conductivity": {"method": "Calculated by the harmonic theory of Allen and Feldman, in r²SCAN+rVV10 without spin, by our plane-wave PAW DFT code. That relaxed the cell's atoms again at its volume, to 0.003 eV/Å, and found its force constants by perturbation theory, at 300 eV and Γ. They were interpolated to 4×4×4 wavevectors, with the long-ranged forces of the Born charges. A mode's diffusivity sums its couplings to the others by the heat flux, and we gave that sum's delta function a Gaussian's standard deviation of 0.36 meV, which is four spacings of the lower half of the modes. The modes have Bose–Einstein statistics, and the structure is frozen at every temperature. Anharmonicity, the long free paths of sound waves, any electrons' heat and a film's interfaces are left out.", "known_error": "It usually reads low, and it failed its check on changes. For about 35 chalcogenide glasses and films at room temperature, it gave a median of about 0.75 of the measured value, and 0.6 to 1.15 for eight in ten. Most bulk selenides read about 0.7, as did Ge₂Sb₂Te₅, the best-measured film, while one laboratory's films and two Te-rich glasses mostly read high. It followed the changes among bulk Ge–Ga–Se glasses, but among like tellurides it did worse than assuming none. Other temperatures are unchecked, and many such glasses soften or crystallise below 600 K.", "cautions": ["Some of these results are doubtful; see the notes after them."], "at_300_k_w_per_m_k": 0.163, "along_x_y_and_z_at_300_k_w_per_m_k": [0.17, 0.164, 0.156], "by_temperature_w_per_m_k": {"100 K": 0.148, "150 K": 0.157, "200 K": 0.16, "250 K": 0.162, "300 K": 0.163, "400 K": 0.164, "500 K": 0.165, "600 K": 0.165}, "notes_on_the_results": {"cautions": ["In this cell, some interpolated modes away from Γ are imaginary, and are left out."]}}, "dielectric_response": {"method": "Perturbation theory in r²SCAN+rVV10 by our DFT code, on one shifted k-point, with the ions' part from the harmonic modes at Γ. One soft mode can dominate that part in a cell.", "known_error": "These weren't checked against measurements, and defect levels in a quenched cell's gap can inflate them. In 99 chalcogenide cells the electronic constant was a median 6% above that of a method in VASP, and the static one 9%. In this cell, the program warned that the k-points may be too few for this response.", "electronic_dielectric_constant": 15.0, "static_dielectric_constant": 25.9, "mean_born_charges_e": {"As": -0.05, "Sb": 2.45, "Se": -2.18}}, "run_times": ["r²SCAN+rVV10 relaxation, perturbation theory with a field and Allen–Feldman sums in our DFT code (100 atoms): 1,002 s on 16 vCPUs (AMD EPYC)."]}